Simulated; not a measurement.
{"molecule": "Ir(OMe)", "what": "How methoxoiridium ionises, takes up an electron and breaks into ions, in the gas", "formula": "CH3IrO", "ligands": {"OMe": "methoxo"}, "about": "Each species is calculated as one molecule in vacuum, in its lowest form found. Molecules are chosen to fill series, and some have never been made.", "series": ["The ions of M(OMe), in the gas", "The ions of IrX, in the gas", "The ions of Ir(OMe)ₙ, in the gas", "Ions by the loss of OMe from M(OMe), in the gas", "Ions by the loss of X from IrX, in the gas", "Ions by the loss of OMe from Ir(OMe)ₙ, in the gas"], "method": {"program": "PySCF 2.15.1, with density fitting. Our own code converges most of its orbitals, by direct minimisation, moves the atoms, and does some of its sums in a faster order.", "structures": "Relaxed in ωB97X-D3(BJ) and def2-TZVP (def2-SVP on C and H past 12 atoms), with core potentials beyond Kr, and with diffuse s and p functions for an anion. Differences of its forces gave the harmonic vibrations. Hirshfeld's charges and spins rest on spherical, spin-restricted Hartree–Fock atoms in their ground configurations, with fractional fillings.", "search": "A neutral's shapes, conformers and spins were searched with the learned potential OrbMol-v2, and then with DFT. Each ion was relaxed in its likely spins, first in def2-SVP, from the neutral's structure, from forms that the potential proposed and, with up to 8 atoms, from stretched and bent ones. It's the lowest form that any start reached, even if its bonds changed. Other isomers weren't searched for, and may lie lower.", "energies": "Differences of single points on those structures, with all electrons and scalar relativity (X2C), in x2c-TZVPPall with diffuse s, p and d functions (on H, x2c-TZVPall with a diffuse s). Each electronic state is the lowest found in ωB97X-D3(BJ), and the other methods start from it. Open shells are unrestricted, and so is a singlet where that was found to lower it. The main method is ωB97M-V, whose VV10 term is added after convergence, and B2GP-PLYP is a double hybrid. Each species has the spin that is lowest in ωB97M-V, unless all three other functionals put another lower. PBE0, and r²SCAN more so, tend to spread a hole or an extra electron too widely, which makes such ions too stable. An anion counts only if it holds its electron, in ωB97M-V and at its own structure, since the energy of one that doesn't depends on the basis.", "CCSD(T)": "On BHandHLYP's determinant of the same state, in x2c-QZVPPall with diffuse s to f functions (on H, x2c-TZVPPall with diffuse s and p). The empty orbitals are cut to the natural ones with fillings over about 10⁻⁴, and MP2 adds the rest. The valence is correlated, with the outer core of groups 1 to 12 and the filled d shell of groups 13 and 14. It isn't extrapolated to a complete basis.", "shared_terms": "Every method's value includes the same spin–orbit shift, from two-component X2C with Boettger's screening, in a split-valence basis, with 30% exact and 70% non-collinear Slater exchange, whose spin part is scaled where a transition metal's spin would otherwise change. In tests that scaling itself lowered a state by up to 0.14 eV (2% of an ionisation energy), and which states had it isn't recorded. The shift can also miss much of a degenerate level's lowering, which matters most in small radicals of heavy metals. Adiabatic values and thresholds are for 0 K, with the same unscaled zero-point energies. Vertical ones have none. An affinity is positive where the anion lies below the neutral.", "neutrals_whose_search_was_refined_in_PBE0-D3(BJ)_in_dft": ["OCH3"]}, "checks_against_measurements": ["On 24 measured vertical ionisation energies of transition metals' compounds (d⁰ and d¹⁰ halides and oxides, metallocenes and two carbonyls), ωB97M-V is off by a mean of 0.22 eV (2.3%), which passes the limit of 5% that was set beforehand, as do its trends. It had no case like this one, so this counts as unchecked.", "On 23 measured adiabatic ionisation energies of transition metals' compounds (small oxides, carbonyls, Cp compounds and three monofluorides), ωB97M-V is off by a mean of 0.22 eV (2.9%), which passes the limit of 5% that was set beforehand, as do its trends. It had no case like this one, so this counts as unchecked.", "On 36 measured adiabatic electron affinities of transition metals' compounds (mostly oxides and carbonyls, with only two halides), ωB97M-V is off by a mean of 0.20 eV (9.8%), which passes the limit of 12% that was set beforehand, as do its trends. It had no case like this one, so this counts as unchecked.", "On 14 measured vertical detachment energies (two thirds of them of metal halides' closed-shell anions), ωB97M-V is off by a mean of 0.13 eV (2.7%), but that is too few to judge. It gave no value for 1 more. Its mean signed error is -2.0%, and its largest is 0.22 eV. Its differences between related molecules are 17% off, and 5 of the 5 that are clearly not zero have the right sign. The other methods' mean errors are PBE0-D3(BJ) 11.1% on 14, r²SCAN-D4 15.0% on 14, B2GP-PLYP-D3(BJ) 5.4% on 14, CCSD(T) 1.2% on 14.", "On 16 measured thresholds of dissociative ionisation (of halomethanes, three hydrides and three carbonyls), ωB97M-V is off by a mean of 0.25 eV (2.1%), which passes the limit of 3% that was set beforehand, as do its trends. It had no case like this one, so this counts as unchecked.", "Vertical affinities and the other thresholds have no check of their own."], "check_of_the_search": "120 of these molecules, of up to 25 atoms, were drawn at random and calculated again from other starts, with twice the search. Of 63 main-group ones, 59 kept their ionisation energies and adiabatic affinity within 0.05 eV (about 0.5% of an ionisation energy), and in 1 a value changed by over 0.2 eV or only one search found the ion. Of 57 with a transition metal, 54 kept their ionisation energies and adiabatic affinity within 0.05 eV (about 0.5% of an ionisation energy), and in none a value changed by over 0.2 eV or only one search found the ion.", "check_in_a_second_code": "Psi4 1.11 repeated ωB97M-V's single points for 56 small molecules drawn at random, from its own first guess and with no search for the electronic state. Of 99 adiabatic ionisation energies and affinities, 88 agree within 0.02 eV (about 0.2% of an ionisation energy, or 1% of an affinity), and 9 differ by over 0.1 eV. In 8 of those Psi4's total energies are the higher, as they would be if it stopped in a higher state. The median difference is 0.3 meV. ", "doubts": ["Some of these results are doubtful; see the notes after them."], "ionisation": {"vertical_ionisation_energy": {"eV": {"ωB97M-V": 8.33, "PBE0-D3(BJ)": 8.23, "r²SCAN-D4": 8.28, "B2GP-PLYP-D3(BJ)": 8.3, "CCSD(T)": 8.38}, "agreement": "They agree on its sign, and span 0.15 eV (2% of ωB97M-V's).", "of_which_eV": {"spin–orbit": 0.1}}, "adiabatic_ionisation_energy": {"eV": {"ωB97M-V": 8.25, "PBE0-D3(BJ)": 8.17, "r²SCAN-D4": 8.22, "B2GP-PLYP-D3(BJ)": 8.25, "CCSD(T)": 8.34}, "agreement": "They agree on its sign, and span 0.17 eV (2% of ωB97M-V's).", "of_which_eV": {"zero-point": -0.01, "spin–orbit": 0.09}}, "the_ion's_relaxation_from_the_neutral's_structure_in_ωB97M-V_eV": -0.06, "the_orbital_that_is_emptied_in_ωB97M-V": {"percent_on": {"Ir 5d": 100}, "rms_radius_Å": 1.0, "without_that_electron_it_is_a": "quartet"}}, "attachment": {"vertical_electron_affinity": {"eV": {"ωB97M-V": 1.15, "PBE0-D3(BJ)": 1.21, "r²SCAN-D4": 1.24, "B2GP-PLYP-D3(BJ)": 1.17, "CCSD(T)": 1.36}, "agreement": "They agree on its sign, and span 0.21 eV (18% of ωB97M-V's).", "of_which_eV": {"spin–orbit": -0.08}}, "adiabatic_electron_affinity": {"eV": {"ωB97M-V": 1.28, "PBE0-D3(BJ)": 1.29, "r²SCAN-D4": 1.27, "B2GP-PLYP-D3(BJ)": 1.26, "CCSD(T)": 1.44}, "agreement": "They agree on its sign, and span 0.18 eV (14% of ωB97M-V's).", "of_which_eV": {"zero-point": 0.02, "spin–orbit": -0.04}}, "anion's_vertical_detachment_energy": {"eV": {"ωB97M-V": 1.38, "PBE0-D3(BJ)": 1.4, "r²SCAN-D4": 1.39, "B2GP-PLYP-D3(BJ)": 1.4, "CCSD(T)": 1.55}, "agreement": "They agree on its sign, and span 0.17 eV (12% of ωB97M-V's).", "of_which_eV": {"spin–orbit": -0.05}}, "the_ion's_relaxation_from_the_neutral's_structure_in_ωB97M-V_eV": -0.07, "the_extra_electron's_orbital_in_the_relaxed_anion_in_ωB97M-V": {"percent_on": {"Ir 5d": 91, "Ir 6s": 7}, "rms_radius_Å": 1.2, "without_that_electron_it_is_a": "triplet"}}, "breaking": {"a_threshold_is": "The least energy that an electron has to bring, for two parts at rest in their lowest forms. An ion can appear later than that, since no barrier or rate of breaking is calculated, and attachment happens only at the molecule's resonances, which aren't calculated either. A negative threshold means that the step gives out energy. To break a bond into neutrals or an ion pair, an electron usually has to excite the molecule first, which can take several eV more than the energy given. Only the breaks that are listed were calculated, and another, such as one within a ligand or the loss of H2 or HX, may need less.", "breaks": [{"parts": [{"species": "Ir", "name": "iridium atom", "spins": {"Ir": "quartet", "Ir⁺": "quintet", "Ir⁻": "triplet"}, "in_ωB97M-V_eV": {"adiabatic ionisation energy": 8.86, "adiabatic electron affinity": 1.39}}, {"species": "OCH3", "name": "methoxy radical", "spins": {"OCH3": "doublet", "OCH3⁺": "singlet", "OCH3⁻": "singlet"}, "in_ωB97M-V_eV": {"adiabatic ionisation energy, to OCH3⁺ (rearranged)": 7.17, "adiabatic electron affinity": 1.46}, "notes": ["OCH3⁺ has 1 stretched or broken C–H bond (1.89 Å) and 1 new O–H contact at a bonding distance (0.98 Å).", "In the search's def2-SVP, the lowest form with the neutral's bonds is a triplet 3.5 eV higher, which may not be a minimum."]}], "thresholds": [{"bond dissociation energy at 0 K": "Ir(OMe) → Ir + OCH3", "eV": {"ωB97M-V": 2.79, "PBE0-D3(BJ)": 2.67, "r²SCAN-D4": 2.97, "B2GP-PLYP-D3(BJ)": 2.86, "CCSD(T)": 2.9}, "agreement": "They agree on its sign, and span 0.30 eV (11% of ωB97M-V's).", "of_which_eV": {"zero-point": -0.12, "spin–orbit": -0.04}}, {"dissociative ionisation": "e⁻ + Ir(OMe) → Ir⁺ + OCH3 + 2 e⁻", "eV": {"ωB97M-V": 11.65, "PBE0-D3(BJ)": 11.53, "r²SCAN-D4": 11.81, "B2GP-PLYP-D3(BJ)": 11.67, "CCSD(T)": 11.57}, "agreement": "They agree on its sign, and span 0.28 eV (2% of ωB97M-V's).", "of_which_eV": {"zero-point": -0.12, "spin–orbit": 0.02}, "dissociation_energy_of_Ir(OMe)⁺_into_these_in_ωB97M-V_eV": 3.39}, {"dissociative ionisation": "e⁻ + Ir(OMe) → Ir + OCH3⁺ (rearranged) + 2 e⁻", "eV": {"ωB97M-V": 9.96, "PBE0-D3(BJ)": 10.03, "r²SCAN-D4": 10.41, "B2GP-PLYP-D3(BJ)": 10.03, "CCSD(T)": 10.04}, "agreement": "They agree on its sign, and span 0.45 eV (5% of ωB97M-V's).", "of_which_eV": {"zero-point": -0.01, "spin–orbit": -0.04}, "dissociation_energy_of_Ir(OMe)⁺_into_these_in_ωB97M-V_eV": 1.71}, {"dissociative attachment": "e⁻ + Ir(OMe) → Ir⁻ + OCH3", "eV": {"ωB97M-V": 1.39, "PBE0-D3(BJ)": 1.26, "r²SCAN-D4": 1.38, "B2GP-PLYP-D3(BJ)": 1.36, "CCSD(T)": 1.25}, "agreement": "They agree on its sign, and span 0.14 eV (10% of ωB97M-V's).", "of_which_eV": {"zero-point": -0.12, "spin–orbit": 0.19}, "dissociation_energy_of_Ir(OMe)⁻_into_these_in_ωB97M-V_eV": 2.68}, {"dissociative attachment": "e⁻ + Ir(OMe) → Ir + OCH3⁻", "eV": {"ωB97M-V": 1.33, "PBE0-D3(BJ)": 1.29, "r²SCAN-D4": 1.59, "B2GP-PLYP-D3(BJ)": 1.36, "CCSD(T)": 1.36}, "agreement": "They agree on its sign, and span 0.30 eV (23% of ωB97M-V's).", "of_which_eV": {"zero-point": -0.15, "spin–orbit": -0.04}, "dissociation_energy_of_Ir(OMe)⁻_into_these_in_ωB97M-V_eV": 2.61}, {"ion pair": "e⁻ + Ir(OMe) → Ir⁻ + OCH3⁺ (rearranged) + e⁻", "eV": {"ωB97M-V": 8.57, "PBE0-D3(BJ)": 8.62, "r²SCAN-D4": 8.82, "B2GP-PLYP-D3(BJ)": 8.53, "CCSD(T)": 8.39}, "agreement": "They agree on its sign, and span 0.43 eV (5% of ωB97M-V's).", "of_which_eV": {"zero-point": -0.01, "spin–orbit": 0.19}}]}], "notes": ["In ωB97M-V the lowest dissociative ionisation here is e⁻ + Ir(OMe) → Ir + OCH3⁺ (rearranged) + 2 e⁻, at 9.96 eV. It's the lowest in the other methods too.", "Of the thresholds given, the lowest whose ion keeps its own bonds is e⁻ + Ir(OMe) → Ir⁺ + OCH3 + 2 e⁻, at 11.65 eV.", "In ωB97M-V the lowest dissociative attachment here is e⁻ + Ir(OMe) → Ir + OCH3⁻, at 1.33 eV. Another is lower in PBE0-D3(BJ), r²SCAN-D4 and CCSD(T)."]}, "structures": [{"species": "Ir(OMe)", "spin": "triplet", "⟨S²⟩_in_ωB97M-V": 2.01, "spins_relaxed": ["singlet", "triplet", "quintet"], "electronic_energies_of_other_low_spins_over_this_one_eV": {"singlet": {"ωB97M-V": 0.29, "PBE0-D3(BJ)": 0.24, "r²SCAN-D4": 0.23, "B2GP-PLYP-D3(BJ)": 0.28, "note": "This is a mixture of spins (⟨S²⟩ is 1.01 in ωB97M-V), so the pure singlet's gap may differ much. It's probably about twice as large."}}, "starts_relaxed": {"by the learned potential": 78, "by DFT": 15}, "in_ωB97X-D3(BJ)": {"parts": [{"part": "Ir", "count": 1, "Hirshfeld_charge_e": 0.12, "Hirshfeld_spin": 1.81}, {"part": "OMe", "count": 1, "distances_Å": {"Ir–O": 1.854}, "Hirshfeld_charge_e": -0.12, "Hirshfeld_spin": 0.19}], "zero_point_energy_eV": 1.121, "harmonic_wavenumbers_cm⁻¹": "54 247 638 1076 1145 1184 1468 1494 1500 3038 3114 3118", "atoms_Å": "Ir 0.000 0.000 0.000; C 0.907 2.092 -1.683; O 0.025 0.983 -1.573; H 0.692 2.850 -0.924; H 0.752 2.528 -2.674; H 1.952 1.780 -1.592"}}, {"species": "Ir(OMe)⁺", "spin": "quartet", "⟨S²⟩_in_ωB97M-V": 3.76, "spins_relaxed": ["doublet", "quartet", "sextet"], "electronic_energies_of_other_low_spins_over_this_one_eV": {"doublet": {"ωB97M-V": 0.24, "PBE0-D3(BJ)": 0.28, "r²SCAN-D4": 0.31, "B2GP-PLYP-D3(BJ)": 0.3, "note": "This is a mixture of spins (⟨S²⟩ is 1.48 in ωB97M-V), so the pure doublet's gap may differ much."}}, "starts_relaxed": {"by the learned potential": 42, "by DFT": 8}, "in_ωB97X-D3(BJ)": {"parts": [{"part": "Ir", "count": 1, "Hirshfeld_charge_e": 0.82, "Hirshfeld_spin": 2.5}, {"part": "OMe", "count": 1, "distances_Å": {"Ir–O": 1.819}, "Hirshfeld_charge_e": 0.17, "Hirshfeld_spin": 0.5}], "zero_point_energy_eV": 1.113, "harmonic_wavenumbers_cm⁻¹": "42 216 643 1024 1117 1147 1455 1458 1476 3058 3158 3169", "atoms_Å": "Ir 0.000 0.000 0.000; C 1.004 -1.881 -1.967; O 1.225 -0.741 -1.122; H 1.307 -1.590 -2.974; H -0.046 -2.184 -1.952; H 1.645 -2.684 -1.597"}}, {"species": "Ir(OMe)⁻", "spin": "doublet", "⟨S²⟩_in_ωB97M-V": 0.81, "spins_relaxed": ["doublet", "quartet"], "electronic_energies_of_other_low_spins_over_this_one_eV": {"quartet": {"ωB97M-V": 0.03, "PBE0-D3(BJ)": 0.0, "r²SCAN-D4": -0.05, "B2GP-PLYP-D3(BJ)": -0.02}}, "starts_relaxed": {"by the learned potential": 28, "by DFT": 6}, "in_ωB97X-D3(BJ)": {"parts": [{"part": "Ir", "count": 1, "Hirshfeld_charge_e": -0.57, "Hirshfeld_spin": 0.99}, {"part": "OMe", "count": 1, "distances_Å": {"Ir–O": 1.945}, "Hirshfeld_charge_e": -0.43, "Hirshfeld_spin": 0.01}], "zero_point_energy_eV": 1.096, "harmonic_wavenumbers_cm⁻¹": "154 240 531 1114 1160 1183 1454 1474 1504 2932 2965 2972", "atoms_Å": "Ir 0.000 0.000 0.000; C 0.834 2.086 -1.736; O -0.041 1.007 -1.664; H 0.646 2.848 -0.959; H 0.711 2.577 -2.718; H 1.894 1.791 -1.643"}}], "notes_on_the_results": {"doubts": ["The methods disagree on the spin of Ir(OMe)⁻: the quartet is lower in r²SCAN-D4 and B2GP-PLYP-D3(BJ), by up to 0.05 eV. The relaxed Ir(OMe)⁻ is taken as the doublet in every method.", "In the reference determinant of B2GP-PLYP-D3(BJ), Ir(OMe)⁻ is a mixture of spins (⟨S²⟩ is 1.08, against 0.75 for a pure doublet), which makes B2GP-PLYP-D3(BJ) less sure.", "The methods disagree on the spin of Ir⁺: the triplet is lower in ωB97M-V, by up to 0.13 eV. The relaxed Ir⁺ is taken as the quintet in every method.", "The lowest state of Ir(OMe)⁺ at the neutral's structure differs from the neutral's by more than one electron's orbital, so a spectrum's first strong band may be another's.", "In the reference determinant of B2GP-PLYP-D3(BJ), Ir(OMe)⁻ at the neutral's structure is a mixture of spins (⟨S²⟩ is 0.99, against 0.75 for a pure doublet), which makes B2GP-PLYP-D3(BJ) less sure.", "The lowest state of Ir(OMe) at the anion's structure differs from the anion's by more than one electron's orbital, so a spectrum's first strong band may be another's."]}, "run_times": ["search over shapes, conformers and spins, with the learned potential OrbMol-v2 (6 atoms): 26 s on 4 vCPUs (AMD EPYC).", "ωB97X-D3(BJ) relaxations of a neutral species, with its vibrations, and its single points in four functionals and with spin–orbit coupling, and its ions at that structure, its Hartree–Fock orbitals and its dipole in small fields, in PySCF, 3 runs (1 to 6 atoms): 64 to 1,374 s each on 4 vCPUs (AMD EPYC).", "CCSD(T) in a quadruple-zeta basis, in PySCF, 6 runs (6 atoms): 239 to 714 s each on 8 vCPUs (AMD EPYC, Intel Xeon).", "search over the ions' shapes, conformers and spins, with the learned potential OrbMol-v2, 2 runs (5 to 6 atoms): 25 to 34 s each on 4 vCPUs (AMD EPYC).", "ωB97X-D3(BJ) relaxations of a cation, with its vibrations, and its single points in four functionals and with spin–orbit coupling, in PySCF, 3 runs (1 to 6 atoms): 71 to 938 s each on 4 vCPUs (AMD EPYC).", "ωB97X-D3(BJ) relaxations of an anion, with its vibrations, and its single points in four functionals and with spin–orbit coupling, in PySCF, 3 runs (1 to 6 atoms): 70 to 1,161 s each on 4 vCPUs (AMD EPYC, Intel Xeon).", "CCSD(T) in a quadruple-zeta basis, in PySCF, 6 runs (1 to 5 atoms): 11 to 87 s each on 4 vCPUs (AMD EPYC)."]}